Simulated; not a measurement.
{"formula": "FeNi7", "space_group": "Fm-3m", "property": "magnetocrystalline anisotropy and orbital moments", "method": {"name": "r²SCAN with spin–orbit coupling, by second variation with a local stand-in for r²SCAN's exchange–correlation kernel in the spins' response", "program": "dft", "known_error": "We haven't tested its orbital moments against measurements."}, "notes": ["Orbital moments are means over a site's atoms, within atomic spheres, in second variation, and positive where parallel to the atom's spin.", "The finest k-mesh has 432 points, with 59 empty bands and a smearing of 0.1 eV.", "An element's sites are numbered as they come in the structure.", "The remaining notes are on the crystal's structure and ground state.", "r²SCAN puts the magnetic metals Cr, Fe and Co too low in energy beside many of their compounds, so one that has been made can seem unstable, most of all where that element is among its competing phases.", "r²SCAN can give a metal moments that are too large, or that the real one lacks, and can choose the wrong order."], "values": {"anisotropy_constant_MJ_per_m3": null, "spin_magnetisation_T": 1.09, "orbital_moments_μB": {"spins along a": {"Fe": 0.046, "Ni1": 0.058, "Ni2": 0.041}}}, "structure": {"cell": {"a": 6.991}, "sites": [["Fe", "4a", 0, 0, 0], ["Ni", "4b", 0.5, 0.5, 0.5], ["Ni", "24d", 0, 0.25, 0.25]], "relaxed_in": "r²SCAN", "starting_structure": "a calculated one from the Alexandria database"}, "ground_state": {"method": "r²SCAN", "program": "dft", "energy_above_hull_meV_per_atom": 17, "magnetic_order": "ferromagnetic"}, "notes_on_the_results": {"notes": ["Spin–orbit coupling is added to the collinear state by second variation. In r²SCAN the spin moments within atomic spheres are Fe 3.13, Ni1 0.79, Ni2 0.78 μB.", "The crystal and its order are cubic, so to second order in the coupling no direction is favoured. The fourth-order constant that is left isn't calculated. In a metal it is usually some hundredths of a MJ/m³, but can be much more where an atom has a large orbital moment."]}, "run_times": {"this_property": ["r²SCAN single point with force-theorem magnetic anisotropy (8 atoms, 432 k-points, spin-polarised): 27 s on 4 vCPUs (AMD EPYC)."]}}